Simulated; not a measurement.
{"property": "capture of carriers at a defect's level", "host": "Hf₀.₅Zr₀.₅O₂ in hafnia's polar orthorhombic form, with Hf and Zr in alternate (001) planes", "formula": "HfZrO4", "space_group": "Pc", "defect": "Si on a site of Hf next to an interstitial H", "symbol": "Si_Hf–H_i", "level": "(+1/0)", "method": "Every value is calculated by DFT, and not measured, in our plane-wave PAW DFT code. Each is under its method's name: the screened hybrid HSE06; DD-r²SCAN, which is r²SCAN with a share of 1/ε∞ = 0.205 of unscreened exact exchange; the middle-range hybrid HISS; or plain r²SCAN, whose gap is too narrow. The cell has 144 sites, on r²SCAN's lattice, with one mean-value k-point and smooth cutoffs centred on 510 eV (HSE06 and HISS) and 540 eV (DD-r²SCAN and r²SCAN). Each charge's start came from a search of many sites, shapes and spins in r²SCAN and HSE06, on an earlier build. HSE06 relaxed those starts. To find two states that a downhill path joins, one charge's structure is then given the other charge and relaxed. Each method relaxed both states at those spins, and followed each along the line through the minima, with closed shells kept unpolarised. Lower electronic states were searched for at both minima's structures, and not at the other points. The points take a looser SCF tolerance than the default, which moved a test's energy by under 0.2 meV. Where the carrier leaves its orbital on the defect, the difference of the two curves is extended as a straight line. Levels have Kumagai and Oba's correction (Phys. Rev. B 89, 195205), and count from that method's own band edges. The ions beyond the cell are added, as a second vibration that a point charge displaces, to the relaxation energies, Huang–Rhys factors, light, barriers and cross-sections. Cross-sections follow Alkauskas, Yan and Van de Walle (Phys. Rev. B 90, 075202), on each method's anharmonic curves. All take HSE06's electron–phonon coupling with the bands within 26 meV of the edge, uncorrected for the cell's charge, and a point charge's Sommerfeld factor at HSE06's harmonic mean mass. That analysis is by our own code. There is no spin–orbit coupling, dispersion term, vibrational entropy or narrowing of the gap by vibrations.", "lab_check": {"result": "This kind missed most of the marks that were set before it was compared with measurements. Only its levels passed. The figures are HSE06's, mostly for Si, Ge and GaN, and no gate oxide or silicon nitride was checked.", "levels": "Passed in HSE06 and DD-r²SCAN, and missed in the other two. 55 of 57 were found, and missed by 0.13 eV on average (10% of the gap), and by up to 0.67. DD-r²SCAN's missed by 0.13, HISS's by 0.18 and r²SCAN's by 0.28. Differences within a host missed by 0.14 eV, which is 90% of their mean size, though those over 0.2 eV had the right sign in 93% of pairs. The only three in oxides (Ga₂O₃ and ZnO) were all about 0.4 eV too shallow (34 to 71% of their depth). HSE06's gaps of GaN and AlN are 8% too narrow, and the other hybrids' 5 to 16% too wide. Oxides' gaps may be further off.", "relaxation_energies": "Missed. 20 were too large by 0.17 eV on average (53% of the measured mean), as an offset and not a factor, and the other hybrids' were larger still. In GaN about 0.07 eV of that comes from how the measured ones are defined. Changes within a host were good to 28%, and those over 0.1 eV had the right sign in 96% of pairs. Ten phonon energies were 37% too low, largely as they leave out the ions beyond the cell.", "light": "Missed. All 16 energies were too low, by 0.45 eV on average (17%; DD-r²SCAN's missed by 12% and HISS's by 11%) and by up to 1.3 in ZnO, though changes over 0.2 eV within a host all had the right sign. Ten widths in GaN were within 11% on average, but their order was unreliable.", "cross_sections": "Missed badly. 30 of 44 got a value. The 16 that release under three times their relaxation energy were off by a median factor of 10, and by up to 10⁵. The other 14 were off by a median factor of about 6,000, and by up to 10¹⁰ or more, nearly all too low, as were all 7 at attractive centres.", "barriers": "Missed. The cross-sections' own had a value for only 11, which missed by 0.02 eV on average, or as much as their size. Of the 16 classical barriers on the curves, 8 were under 0.1 eV, and the rest were 0.12 to 2.3 eV. So a high barrier or a small cross-section here doesn't show that the real capture is slow."}, "known_error": "A random sample, of 69 levels of 25 defects, was repeated in HSE06 in a cell about twice as large, at one k-point. In gaps over 2 eV the levels moved by 0.3% of the gap on average, the relaxation energies by 1.5% of their mean and the barriers by 5% of theirs. In narrower gaps those were 1.3%, 7% and 27%, the last mostly in a few cases. Cross-sections typically moved under twofold, but at worst by over 10⁵ (in Ge). By the later, fuller set of those repeats, about one in nine distances between the minima, and one in seven Huang–Rhys factors, moved by 10% or more. Searching 26 crossings in all coordinates changed their barriers by about 20% of their mean, and lowered 5 by over 0.1 eV. In a small cell, VASP's HSE06 repeated 172 sums of the two relaxation energies to 0.3% of their mean in the wider gaps, and to 0.5% in the narrower. In one more it ended in another electronic state, and was 55% higher. A barrier that rests on an extended curve is rough. Searching 61 defects again, with three times the random moves, found a lower state at 7 of their 183 stable charges (4%).", "definitions": "Q is the mass-weighted distance along the straight line from the higher charge's minimum (x = 0) to the lower's (x = 1). A charge's relaxation energy is its energy at the other's structure above its own minimum. Its phonon energy is from the cell's curvature along Q about that minimum, and its Huang–Rhys factor counts the phonons in its relaxation. A barrier on the curves is the least classical energy at which the two states meet, with the carrier at its band's edge. Tunnelling or a crossing off the line can make a real activation energy far lower, and a repulsive centre's field adds to it. Marcus's is (released − λ)²/4λ, for the mean relaxation energy λ, where the two are within twofold. A capture is inverted if it releases more than the final charge's relaxation energy. Light's energies are vertical ones, between the level and that band's edge. They're given where they lie in the gap and both charges keep the carrier on the defect, and don't show that it glows. A width is at half height, for a Gaussian. It takes one vibration along the line for all those in the cell, and so is narrower than they would give wherever soft and stiff ones both take part. A cross-section is for direct capture by many phonons alone, into one final structure, and is the coefficient over √(3kT/m), with the density-of-states mass. It leaves out capture through excited or hydrogen-like states, other vibrations, Auger capture and light, so a real one can be far larger. The carrier is taken to be in its band, though many oxides trap holes by themselves. A host's atom between the sites, with an empty site beside it, has sometimes just swung aside by about 1 Å, with its bonds whole. A small v is a vacancy.", "notes_with_values_in_HSE06_unless_they_name_another_method": ["In this host HSE06 traps a hole with no defect, about 0.35 eV from its band's edge. So a defect binds one only by as much as its level is deeper than that.", "Some of these results are doubtful; see the notes after them."], "band_gap_eV": {"HSE06": 5.62, "DD-r²SCAN": 6.33, "HISS": 6.49, "r²SCAN": 4.47}, "level_above_valence_band_eV": {"HSE06": 5.45, "DD-r²SCAN": 5.86, "HISS": 6.14}, "distance_between_the_minima_u½Å": {"HSE06": 1.52, "DD-r²SCAN": 1.54, "HISS": 1.39}, "longest_move_of_an_atom_Å": {"HSE06": 0.17, "DD-r²SCAN": 0.17, "HISS": 0.14}, "part_of_each_relaxation_energy_from_ions_beyond_the_cell_eV": 0.29, "states": [{"charge": 1, "net_spin_μB": 0, "structure_in_HSE06": "One Si lies 0.47 Å from a 7-fold site of Hf, with 6 O at 1.78 to 1.87 Å and 1 H at 2.18 Å. One H lies between the sites, with 1 O at 0.97 Å. Those two atoms are 2.18 Å apart.", "relaxation_energy_eV": {"HSE06": 0.78, "DD-r²SCAN": 0.87, "HISS": 0.96}, "phonon_energy_meV": {"HSE06": 42, "DD-r²SCAN": 46, "HISS": 55}, "Huang_Rhys_factor": {"HSE06": 15.0, "DD-r²SCAN": 16.0, "HISS": 16.0}}, {"charge": 0, "net_spin_μB": 1, "structure_in_HSE06": "One Si lies 0.47 Å from a 7-fold site of Hf, with 6 O at 1.78 to 1.86 Å and 1 H at 2.17 Å. One H lies between the sites, with 1 O at 0.97 Å. Those two atoms are 2.17 Å apart.", "relaxation_is_a_rough_one_from_an_extended_curve_in": "HSE06, DD-r²SCAN and HISS", "relaxation_energy_eV": {"HSE06": 0.53, "DD-r²SCAN": 0.65, "HISS": 0.82}, "phonon_energy_meV": {"HSE06": 33, "DD-r²SCAN": 39, "HISS": 50}, "Huang_Rhys_factor": {"HSE06": 11.0, "DD-r²SCAN": 13.0, "HISS": 14.0}}], "electron_capture": {"reaction": "Si_Hf–H_i(+1) + e⁻ → Si_Hf–H_i(0)", "centre": "attractive", "energy_released_eV": {"HSE06": 0.17, "DD-r²SCAN": 0.48, "HISS": 0.35}, "barrier_rests_on_an_extended_curve_in": "HSE06, DD-r²SCAN and HISS", "barrier_on_the_curves_eV": {"HSE06": 0.07, "DD-r²SCAN": 0.01, "HISS": 0.07}, "Marcus's_barrier_eV": {"HSE06": 0.09, "DD-r²SCAN": 0.03, "HISS": 0.08}, "absorbed_light_that_frees_the_carrier_eV": {"HSE06": 0.95, "DD-r²SCAN": 1.35, "HISS": 1.31}, "doubts_on_the_cross_section": "A value over 2.4e-14 cm² passes what s-wave scattering allows at 300 K, so it only shows that the capture is very fast.", "direct_multiphonon_cross_section_at_300_K_cm²": {"HSE06": 4.9e-14, "DD-r²SCAN": 2.8e-13, "HISS": 2.6e-14}, "its_range_among_the_hybrids_in_decades": 1.0, "in_HSE06": {"coupling_eV_per_u½Å": 0.077, "coupling_taken_at": "Si_Hf–H_i(0)", "Sommerfeld_factor_at_300_K": 9.2, "coefficient_at_300_K_cm³_per_s": 4.2e-07, "cross_section_cm²": {"150 K": 7.2e-14, "450 K": 4.3e-14}, "its_activation_energy_near_300_K_eV": -0.01}}, "hole_capture": {"reaction": "Si_Hf–H_i(0) + h⁺ → Si_Hf–H_i(+1)", "centre": "neutral", "energy_released_eV": {"HSE06": 5.45, "DD-r²SCAN": 5.86, "HISS": 6.14}, "barrier_on_the_curves_eV": {"HSE06": "over 2.5", "DD-r²SCAN": "over 2.5", "HISS": "over 2.5"}, "Marcus's_barrier_eV": {"HSE06": "over 2.5", "DD-r²SCAN": "over 2.5", "HISS": "over 2.5"}, "emitted_light_eV": {"HSE06": 4.67, "DD-r²SCAN": 4.98, "HISS": 5.19}, "its_width_at_0_K_eV": {"HSE06": 0.53, "DD-r²SCAN": 0.55, "HISS": 0.58}, "doubts_on_the_cross_section": "In HSE06 the capture releases over three times its relaxation energy, where one vibration gives far too little, and other routes usually take over.", "direct_multiphonon_cross_section_at_300_K_cm²": {"HSE06": "under 1e-24", "DD-r²SCAN": "under 1e-24", "HISS": "under 1e-24"}, "in_HSE06": {"coupling_eV_per_u½Å": 0.0066, "coupling_taken_at": "Si_Hf–H_i(0)", "Sommerfeld_factor_at_300_K": 1.0}}, "agreement_between_methods": {"the_level_lies": {"in the gap's upper half": "HSE06, DD-r²SCAN and HISS"}, "the_lower_barrier_on_the_curves_is": {"the electron's": "HSE06, DD-r²SCAN and HISS"}, "the_electron's_capture_is": {"not inverted": "HSE06, DD-r²SCAN and HISS"}, "the_hole's_capture_is": {"inverted": "HSE06, DD-r²SCAN and HISS"}, "range_of_λ_among_the_hybrids_as_percent_of_its_mean": 31}, "atoms_in_HSE06": {"orbital_that_takes_the_carrier": "By Löwdin's projections at x = 0.5 and one k-point, which can make like atoms differ, it has 35% on Zr3 (mostly d), 9% on Zr4 (mostly d) and 7% on Zr2 (mostly d), and 80% on the half of the atoms that is furthest from the defect.", "bonds_and_near_distances_that_change_most_Å_from_+1_to_0": ["Zr5–O11 2.320 → 2.183", "Zr3–O11 2.122 → 2.203", "O9–Zr3 2.138 → 2.209", "Zr4–O12 2.170 → 2.104", "Zr3–O12 2.023 → 2.088", "Zr3–O10 2.113 → 2.174"], "columns": "atom | place at x = 0, in Å from the defect's middle | move to x = 1, in Å | moments at x = 0 and 1, in μB | Bader charges likewise", "nearest_atoms": ["Si1 | 0.93 0.27 0.49 | 0.00 0.00 0.00 | 0.00 0.00 | 3.29 3.29", "H1 | -0.93 -0.27 -0.49 | 0.02 0.02 -0.03 | 0.00 0.00 | 0.61 0.61", "O1 | -0.18 -0.87 -0.36 | 0.00 0.00 0.00 | 0.00 0.00 | -1.44 -1.44", "O2 | 1.08 -0.73 1.96 | 0.00 0.00 0.00 | 0.00 0.00 | -1.49 -1.49", "O3 | 1.91 1.46 1.46 | 0.01 0.00 0.00 | 0.00 0.00 | -1.48 -1.48", "O4 | 2.28 -0.68 -0.28 | 0.00 0.00 0.00 | 0.00 0.00 | -1.47 -1.48", "O5 | 1.36 1.41 -0.89 | 0.00 0.00 0.00 | 0.00 0.00 | -1.48 -1.48", "O6 | -0.51 1.21 1.23 | 0.01 0.00 -0.01 | 0.00 0.00 | -1.47 -1.48", "O7 | -1.30 1.43 -1.22 | 0.00 -0.01 0.00 | 0.00 0.00 | -1.32 -1.33", "O8 | -2.91 -0.78 -0.52 | -0.01 0.00 -0.01 | 0.00 0.00 | -1.39 -1.39", "Zr1 | -2.48 0.27 -2.39 | -0.01 0.00 0.00 | 0.00 0.00 | 2.73 2.72", "Hf1 | -2.19 -2.47 0.32 | -0.01 0.01 0.00 | 0.00 0.00 | 2.77 2.76", "O9 | -0.34 -1.43 -5.57 | -0.02 0.02 0.02 | 0.00 0.01 | -1.38 -1.38", "O10 | 1.59 -3.46 -6.11 | 0.05 -0.01 0.01 | 0.00 0.01 | -1.39 -1.40", "O11 | -0.78 -3.78 -8.65 | -0.10 -0.13 0.01 | 0.00 0.03 | -1.38 -1.41", "Zr2 | -2.40 0.24 -7.38 | 0.00 0.00 0.00 | 0.00 0.04 | 2.75 2.72", "Zr3 | 0.24 -2.43 -7.37 | -0.02 -0.03 -0.04 | 0.00 0.48 | 2.75 2.41", "O12 | 1.12 -0.79 -8.15 | 0.02 0.06 0.02 | 0.00 0.01 | -1.37 -1.38", "O13 | -0.37 -1.41 -10.67 | -0.03 0.06 -0.08 | 0.00 0.02 | -1.38 -1.39", "Zr4 | 2.89 0.20 -7.38 | -0.02 0.00 0.00 | 0.00 0.05 | 2.75 2.72", "O14 | -1.54 -6.47 -8.13 | -0.03 -0.05 0.04 | 0.00 0.00 | -1.36 -1.37", "Hf2 | -2.09 -2.43 -9.91 | 0.03 0.00 0.02 | 0.00 0.06 | 2.79 2.76", "Zr5 | -2.41 -4.81 -7.37 | -0.01 0.01 -0.01 | 0.00 0.02 | 2.75 2.73"]}, "curves_in_HSE06": {"columns": "x | Q in u½Å | the cell's energy in eV above its own minimum, of Si_Hf–H_i(+1) | of Si_Hf–H_i(0). Brackets mark a point that the curve leaves out, as one charge's electrons are changing their state there or before it, and a dash one that wasn't obtained.", "points": ["-2.26 | -3.43 | 2.606 | (2.601)", "-1.67 | -2.53 | 1.405 | (1.435)", "-1.10 | -1.66 | 0.603 | (0.662)", "-0.53 | -0.81 | 0.141 | (0.221)", "0.00 | 0.00 | 0.000 | (0.077)", "0.25 | 0.38 | 0.031 | (0.072)", "0.50 | 0.76 | 0.123 | 0.050", "0.75 | 1.14 | 0.277 | 0.016", "1.00 | 1.52 | 0.492 | 0.000", "1.78 | 2.71 | 1.568 | 0.228", "2.24 | 3.41 | 2.489 | 0.618", "2.82 | 4.28 | 3.948 | 1.413", "3.41 | 5.17 | 5.817 | 2.613"]}, "host_crystal": {"primitive_cell_Å": ["0.0000 5.0511 0.0000", "-0.0077 0.0000 5.0781", "5.2654 0.0000 -0.0080"], "supercell_matrix": [[-2, 1, -1], [1, -2, -1], [-1, -2, 1]], "nearest_image_Å": 12.5, "means_over_directions_in_r²SCAN": {"optical_permittivity": 4.88, "static_permittivity": 23.6, "mean_longitudinal_optical_phonon_meV": 83}, "masses_of_one_band_and_valley_in_HSE06": {"electron": {"density_of_states": 1.8, "harmonic_mean": 1.8}, "hole": {"density_of_states": 2.5, "harmonic_mean": 1.7}}}, "notes_on_the_results": {"notes_with_values_in_HSE06_unless_they_name_another_method": ["This Si_Hf–H_i(0) lies 0.59 eV above the lowest that was found at that charge, and so is metastable. The level between the two charges' lowest states is at 4.86 eV from the valence band's edge.", "Si_Hf–H_i(0) is never the lowest charge (a negative U), by at least 1.24 eV: +1 and -1 are equal at 3.62 eV from the valence band's edge.", "In r²SCAN a carrier spread over the cell on relaxing, so there are no values.", "With no defect, this host traps electrons in HSE06, and this level is little deeper than that, if at all. "]}, "run_times": ["HSE06 relaxation and search for lower electronic states in our DFT code, 4 runs (145 atoms): 32 to 65 s each on one H100.", "HSE06 in our DFT code: both charges' relaxations, the points of both curves, and the searches for lower electronic states (145 atoms): 213 s on one H100.", "HSE06 relaxation of the perfect supercell, and band edges in the primitive cell, in our DFT code (144 atoms): 24 s on one H200.", "HSE06 electron–phonon couplings with the band edges in our DFT code (145 atoms): 118 s on one H100.", "DD-r²SCAN in our DFT code: both charges' relaxations, the points of both curves, and the searches for lower electronic states (145 atoms): 303 s on one H100.", "DD-r²SCAN relaxation of the perfect supercell, and band edges in the primitive cell, in our DFT code (144 atoms): 24 s on one H200.", "HISS in our DFT code: both charges' relaxations, the points of both curves, and the searches for lower electronic states (145 atoms): 358 s on one H100.", "HISS relaxation of the perfect supercell, and band edges in the primitive cell, in our DFT code (144 atoms): 34 s on one H200.", "r²SCAN in our DFT code: both charges' relaxations, the points of both curves, and the searches for lower electronic states (145 atoms): 954 s on 32 vCPUs (AMD EPYC 9755).", "r²SCAN relaxation of the perfect supercell, and band edges in the primitive cell, in our DFT code (144 atoms): 17 s on 32 vCPUs (AMD EPYC)."]}